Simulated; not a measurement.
{"formula": "Mg4Ta2O9", "space_group": "P-3c1", "property": "thermal expansion", "method": {"name": "the quasi-harmonic approximation to first order (Grüneisen's relation), by finite displacements in r²SCAN", "program": "The DFT code for the forces and stresses, with our own scripts for the phonons and their sums", "known_error": "In our test of r²SCAN on 31 insulators without moments, mostly simple and all bonded in three dimensions, the mean coefficient near 300 K was typically 9% from the measured one, and nine in ten were within 20%, while the seven whose axes were compared, all uniaxial, were typically 1 × 10⁻⁶/K off along an axis and 4 at worst, which a crystal that expands more may exceed."}, "notes": ["The phonons are frozen waves at 2 special wavevectors, in supercells of up to 60 atoms, with the crystal pulled and pushed by up to 0.8%.", "The modes and the stiffness are kept as at 0 K, so above 300 K a real crystal's coefficient usually rises further than these do.", "The full quasi-harmonic approximation, which lets the crystal soften as it swells and here, as a simplification, takes each frequency as a straight line in the strain, tends to overshoot in insulators.", "The listed modes are at the volume of 0 K, and their Grüneisen parameters are for pressure from all sides. A single mode's is less sure than a group's, above all at a low frequency.", "Left out are defects, melting and other changes of phase, and any anharmonicity beyond the modes' shift with strain.", "A mean coefficient is over the directions, and at one temperature unless a range is named. The bulk moduli are Reuss's bound. Those at 0 and 300 K are the static lattice's at those temperatures' volumes, so they have only the softening that comes from swelling. The modes are grouped by frequency, and their Grüneisen parameters are weighted by heat capacity. Those, the thermal pressures and any compliances are at the volume of 0 K with zero-point motion, and the mean coefficient is the thermal pressure over three times the modulus there.", "The values leave out spin–orbit coupling.", "The remaining notes are on the crystal's structure and ground state.", "In a wide-gap oxide of Ti, V, Nb, Ta, Mo or W, the gap in r²SCAN is typically 0 to 15% below the measured edge of absorption, by our tests."], "values": {"mean_linear_expansion_at_300_K_1e-6_per_K": 8.3, "expansion_by_axis_at_300_K_1e-6_per_K": {"a": 7.9, "b": 7.9, "c": 9.0}, "thermal_pressure_by_axis_at_300_K_MPa_per_K": {"a": 3.9, "b": 3.9, "c": 3.8}, "compliances_at_0_K_per_TPa": {"S11 + S12": 2.78, "S13": -0.8, "S33": 3.96}, "mean_linear_expansion_by_temperature_1e-6_per_K": {"100 K": 2.5, "200 K": 6.3, "300 K": 8.3, "400 K": 9.2, "500 K": 9.8, "700 K": 10.3, "1000 K": 10.6, "1300 K": 10.7}, "mean_linear_expansion_from_300_to_1000_K_1e-6_per_K": 10.0, "fully_quasi_harmonic_expansion_at_300_K_1e-6_per_K": 8.5, "mean_gruneisen_parameter_at_300_K": 1.38, "mean_frequency_by_third_of_the_modes_cm-1": {"lowest": 196, "middle": 362, "highest": 602}, "gruneisen_parameter_by_third_of_the_modes": {"lowest": 1.2, "middle": 1.7, "highest": 1.1}, "part_of_mean_expansion_by_third_of_the_modes_1e-6_per_K": {"lowest": 3.0, "middle": 3.6, "highest": 1.6}, "thermal_pressure_at_300_K_MPa_per_K": 3.9, "zero_point_swelling_percent_of_volume": 0.87, "volume_at_300_K_Å3_per_atom": 10.9, "density_at_300_K_g_per_cm3": 6.12, "static_bulk_modulus_GPa": 163, "bulk_modulus_at_0_K_GPa": 158, "bulk_modulus_at_300_K_GPa": 155, "heat_capacity_at_constant_pressure_at_300_K_J_per_K_mol_atoms": 18.7, "specific_heat_at_300_K_J_per_g_K": 0.466, "calculated_wavevectors": [{"at": "A", "percent_of_zone": 25.0, "modes_as_cm-1_and_gruneisen_parameter": [[41, 1.9], [41, 1.9], [41, 1.9], [41, 1.9], [77, 1.1], [77, 1.1], [106, 1.4], [106, 1.4], [106, 1.4], [106, 1.4], [193, 1.4], [193, 1.4], [203, 0.89], [203, 0.89], [222, 1.87], [222, 1.87], [222, 1.87], [222, 1.87], [238, 1.48], [238, 1.48], [263, 1.13], [263, 1.13], [263, 1.13], [263, 1.13], [288, 1.49], [288, 1.49], [298, 1.82], [298, 1.82], [298, 1.82], [298, 1.82], [310, 0.98], [310, 0.98], [310, 0.98], [310, 0.98], [330, 1.64], [330, 1.64], [330, 1.64], [330, 1.64], [340, 1.59], [340, 1.59], [358, 1.78], [358, 1.78], [358, 1.78], [358, 1.78], [361, 1.82], [361, 1.82], [375, 1.89], [375, 1.89], [375, 1.89], [375, 1.89], [383, 1.22], [383, 1.22], [401, 1.65], [401, 1.65], [401, 1.65], [401, 1.65], [416, 1.33], [416, 1.33], [422, 1.65], [422, 1.65], [422, 1.65], [422, 1.65], [458, 1.4], [458, 1.4], [478, 1.24], [478, 1.24], [478, 1.24], [478, 1.24], [518, 1.09], [518, 1.09], [575, 1.3], [575, 1.3], [575, 1.3], [575, 1.3], [619, 1.17], [619, 1.17], [619, 1.17], [619, 1.17], [635, 0.87], [635, 0.87], [668, 1.11], [668, 1.11], [668, 1.11], [668, 1.11], [694, 0.9], [694, 0.9], [805, 0.77], [805, 0.77], [812, 0.75], [812, 0.75]]}, {"at": "L", "percent_of_zone": 75.0, "modes_as_cm-1_and_gruneisen_parameter": [[101, 1.0], [101, 1.0], [105, 1.0], [105, 1.0], [110, 0.9], [110, 0.9], [116, 0.8], [116, 0.8], [141, 0.7], [141, 0.7], [188, 0.85], [188, 0.85], [199, 1.22], [199, 1.22], [201, 1.24], [201, 1.24], [220, 1.21], [220, 1.21], [229, 0.99], [229, 0.99], [250, 1.35], [250, 1.35], [264, 1.14], [264, 1.14], [274, 1.48], [274, 1.48], [280, 1.48], [280, 1.48], [294, 1.61], [294, 1.61], [299, 1.43], [299, 1.43], [300, 1.86], [300, 1.86], [311, 2.02], [311, 2.02], [325, 1.75], [325, 1.75], [335, 1.52], [335, 1.52], [340, 1.5], [340, 1.5], [352, 2.43], [352, 2.43], [368, 1.49], [368, 1.49], [371, 2.33], [371, 2.33], [377, 1.75], [377, 1.75], [385, 1.98], [385, 1.98], [399, 1.41], [399, 1.41], [406, 1.44], [406, 1.44], [414, 1.93], [414, 1.93], [431, 1.72], [431, 1.72], [433, 1.11], [433, 1.11], [451, 1.52], [451, 1.52], [468, 1.5], [468, 1.5], [494, 1.13], [494, 1.13], [520, 1.13], [520, 1.13], [532, 1.18], [532, 1.18], [575, 1.36], [575, 1.36], [590, 1.15], [590, 1.15], [604, 1.0], [604, 1.0], [652, 1.0], [652, 1.0], [662, 0.99], [662, 0.99], [707, 0.93], [707, 0.93], [768, 0.86], [768, 0.86], [772, 0.83], [772, 0.83], [804, 0.78], [804, 0.78]]}]}, "measured": ["Measured: volume 10.82 Å³/atom (diffraction)."], "structure": {"cell": {"a": 5.156, "c": 14.03}, "sites": [["Mg", "4d", "1/3", "2/3", 0.0162], ["Mg", "4d", "1/3", "2/3", 0.3094], ["Ta", "4c", 0, 0, 0.1426], ["O", "6f", 0.2885, 0, 0.25], ["O", "12g", 0.0287, 0.3467, 0.9153]], "relaxed_in": "r²SCAN", "starting_structure": "a measured one from the Crystallography Open Database"}, "ground_state": {"method": "r²SCAN", "program": "dft", "energy_above_hull_meV_per_atom": 0, "magnetic_order": "none"}, "notes_on_the_results": {"notes": ["As a check, a set that samples the zone more coarsely (one special wavevector, in a supercell of 60 atoms) gives a mean coefficient of 8.1 × 10⁻⁶/K and a mean Grüneisen parameter of 1.35. Along an axis the two sets' coefficients differ by up to 0.2 × 10⁻⁶/K. Both sets were chosen by the learned potentials PET-OMAD and PET-MAD, which give 9.2 and 9.6 × 10⁻⁶/K for the mean coefficient, on structures that the potentials relaxed and DFT didn't.", "In the coarser set of wavevectors, the Grüneisen parameters of the groups of modes differ by up to 0.10, and their mean frequencies by up to 1%.", "No mode at these wavevectors has a negative Grüneisen parameter.", "In DFT the crystal has no imaginary mode at the wavevectors that were calculated for these numbers, near the volume that zero-point motion gives it. It is stable throughout the zone in the learned potentials PET-OMAD, PET-MAD and PET-OMat, on structures that the potentials relaxed and DFT didn't.", "A separate calculation of its harmonic spectrum, by frozen waves, found no imaginary mode at its own wavevectors."]}, "run_times": {"this_property": ["The learned potential PET-OMAD, relaxation, and quasi-harmonic phonons in supercells (30-atom unit cell): 7.5 min on 4 vCPUs (AMD EPYC).", "The learned potential PET-MAD, relaxation, and quasi-harmonic phonons in supercells (30-atom unit cell): 9.1 min on 4 vCPUs (AMD EPYC).", "The learned potential PET-OMat, relaxation, and quasi-harmonic phonons in supercells (30-atom unit cell): 7.7 min on 4 vCPUs (AMD EPYC).", "r²SCAN single point, 24 runs (30 atoms, 72 k-points): 15 to 24 s each on 4 vCPUs (AMD EPYC), summing to 7.0 min.", "r²SCAN single point, 124 runs (60 atoms): from 22 s to 52 s (both of those: 20 k-points) on 16 vCPUs, summing to 61 min.", "Together these used 18 vCPU-hours."]}}